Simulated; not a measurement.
{"material": "MgIn3", "structure_type": "space group Pm-3m", "space_group": "Pm-3m (221)", "method": "Plane-wave PAW DFT, on a perfect, fully ordered crystal. r²SCAN, PBEsol and RPBE each relaxed it at 0 K within its space group, and searched its primitive cell for a lower electronic or magnetic state. Each keeps its own lattice. The main method is r²SCAN, whose lattice and moments any further method takes, with no such search. Spin–orbit coupling is left out unless it's named. The linearised Boltzmann equation was solved with harmonic phonons and their couplings from density-functional perturbation theory. It leaves out thermal expansion, anharmonicity, defects, and scattering by other electrons or by spins. A mean resistivity is that of the mean conductivity. A mean free path is the Fermi surface's ρλ over the resistivity, unless it's weighted by the current.", "lab_check": "This method missed its lab check. At room temperature the main method differed from the measured phonon-limited resistivities of 10 compounds by a factor of 1.6 on average (7 too low). Studies of one compound can differ by 70%. It differed from 16 less certain values, most of which include defects' resistance, by a factor of 1.9 on average (15 too low).", "conventional_cell_by_method": {"r²SCAN": {"a_A": 4.5981}, "PBEsol": {"a_A": 4.5727}, "RPBE": {"a_A": 4.7302}}, "primitive_cell_in_r²SCAN": {"vectors_A": [[4.5981, 0.0, 0.0], [0.0, 4.5981, 0.0], [0.0, 0.0, 4.5981]], "fractional_sites": [["Mg", 0.0, 0.0, 0.0], ["In", 0.0, 0.5, 0.5], ["In", 0.5, 0.0, 0.5], ["In", 0.5, 0.5, 0.0]]}, "by_method": {"r²SCAN": {"resistivity_uohm_cm": {"295 K": 8.05, "373 K": 10.3, "673 K": 19.3}, "at_295_K": {"mean_free_path_nm": 12.0, "current_weighted_mean_free_path_nm": 12.5}, "on_the_0_K_Fermi_surface": {"electron_phonon_coupling": 0.576, "transport_coupling": 0.52, "log_mean_phonon_meV": 7.67, "squared_plasma_energy_eV2": 76.2}}, "PBEsol": {"resistivity_uohm_cm": {"295 K": 7.4, "373 K": 9.49, "673 K": 17.7}, "at_295_K": {"mean_free_path_nm": 12.5, "current_weighted_mean_free_path_nm": 13.1}, "on_the_0_K_Fermi_surface": {"electron_phonon_coupling": 0.528, "transport_coupling": 0.465, "log_mean_phonon_meV": 7.84, "squared_plasma_energy_eV2": 75.7}}, "RPBE": {"resistivity_uohm_cm": {"295 K": 9.49, "373 K": 12.2, "673 K": 22.9}, "at_295_K": {"mean_free_path_nm": 10.3, "current_weighted_mean_free_path_nm": 10.7}, "on_the_0_K_Fermi_surface": {"electron_phonon_coupling": 0.634, "transport_coupling": 0.55, "log_mean_phonon_meV": 7.0, "squared_plasma_energy_eV2": 68.8}}, "r²SCAN with spin–orbit coupling": {"resistivity_uohm_cm": {"295 K": 8.28, "373 K": 10.6, "673 K": 19.9}, "at_295_K": {"mean_free_path_nm": 11.8, "current_weighted_mean_free_path_nm": 12.3}, "on_the_0_K_Fermi_surface": {"electron_phonon_coupling": 0.581, "transport_coupling": 0.527, "log_mean_phonon_meV": 7.6, "squared_plasma_energy_eV2": 75.0}}}, "mean_resistivity_at_295_K": {"range_across_methods_as_percent_of_their_mean": 25.0, "over_copper's_in_the_same_functional": {"r²SCAN": 4.85, "PBEsol": 4.57, "RPBE": 5.09, "r²SCAN with spin–orbit coupling": 4.99}}, "convergence_in_r²SCAN_at_295_K": {"meshes": {"electrons": [12, 12, 12], "phonons": [3, 3, 3], "scattering": [12, 12, 12]}, "compared_with": "only a scattering mesh of half the divisions", "largest_change_of_the_resistivity_along_an_axis_percent": 0.8}, "run_times": ["r²SCAN relaxation of the crystal, with a search for lower electronic states, in the DFT code (4 atoms): 31 s on 32 vCPUs (Intel Xeon).", "PBEsol relaxation of the crystal, with a search for lower electronic states, in the DFT code (4 atoms): 15 s on 32 vCPUs (Intel Xeon).", "RPBE relaxation of the crystal, with a search for lower electronic states, in the DFT code (4 atoms): 27 s on 32 vCPUs (Intel Xeon).", "r²SCAN phonons and phonon-limited resistivity, in the DFT code, 2 runs (4 atoms): 304 to 481 s each on 32 vCPUs (AMD EPYC 9755, Intel Xeon).", "PBEsol phonons and phonon-limited resistivity, in the DFT code (4 atoms): 44 s on one H100.", "RPBE phonons and phonon-limited resistivity, in the DFT code (4 atoms): 224 s on 32 vCPUs (AMD EPYC).", "r²SCAN with spin–orbit coupling phonons and phonon-limited resistivity, in the DFT code, 2 runs (4 atoms): 56 to 68 s each on one H100.", "PBEsol phonons and phonon-limited resistivity, in the DFT code (4 atoms): 222 s on 32 vCPUs (AMD EPYC 9755).", "RPBE phonons and phonon-limited resistivity, in the DFT code (4 atoms): 36 s on one H100."]}